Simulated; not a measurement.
{"formula": "NaIn(TeO3)2", "space_group": "Pbca", "property": "relaxed structure and ground state", "method": {"name": "optB86b-vdW", "program": "VASP 6.6.1", "in_general": "The crystal is relaxed with density functional theory in VASP, a plane-wave PAW code, using optB86b-vdW, a nonlocal van der Waals functional, with spin. DFT starts from a learned potential's guess (PET-MAD or PET-OMat) where that lies near the starting structure, and from the starting structure too where the guess goes far. A few collinear magnetic orders are tried wherever a moment survives, and the relaxation keeps the starting symmetry unless such an order lowers it. All this is at 0 K, for perfectly ordered crystals, without zero-point energy, spin–orbit coupling or a Hubbard U. VASP gives the energies, forces and stresses, and our own optimiser moves the atoms and the cell, with the stress corrected for the finite cutoff."}, "structure": {"cell": {"a": 8.152, "b": 13.675, "c": 10.776}, "sites": [["Na", "8c", 0.1141, 0.139, 0.2653], ["In", "8c", 0.2086, 0.014, 0.0021], ["Te", "8c", 0.0371, 0.0847, 0.7211], ["Te", "8c", 0.1478, 0.7451, 0.0161], ["O", "8c", 0.0017, 0.513, 0.627], ["O", "8c", 0.0937, 0.733, 0.6835], ["O", "8c", 0.1027, 0.5331, 0.1357], ["O", "8c", 0.156, 0.1692, 0.0465], ["O", "8c", 0.1873, 0.5614, 0.8291], ["O", "8c", 0.2325, 0.1386, 0.4746]], "relaxed_in": "optB86b-vdW", "starting_structure": "a measured one from the Crystallography Open Database", "before_relaxation": {"space_group": "Pbca", "cell": {"a": 8.265, "b": 13.568, "c": 10.673}, "sites": [["Na", "8c", 0.1225, 0.145, 0.2648], ["In", "8c", 0.2052, 0.013, 0.0023], ["Te", "8c", 0.0307, 0.0799, 0.7187], ["Te", "8c", 0.1513, 0.7446, 0.0192], ["O", "8c", 0.0008, 0.5136, 0.6263], ["O", "8c", 0.1062, 0.7336, 0.6857], ["O", "8c", 0.1076, 0.533, 0.1338], ["O", "8c", 0.1596, 0.1678, 0.0417], ["O", "8c", 0.1824, 0.5548, 0.8313], ["O", "8c", 0.2391, 0.139, 0.4761]]}}, "values": {"volume_Å3_per_atom": 15.02, "density_g_per_cm3": 5.41, "formation_energy_eV_per_atom": -1.437, "band_gap_eV": 2.97, "least_direct_gap_eV": 2.97, "magnetic_order": "none"}, "measured": ["Measured at 298 K: a = 8.265 Å, b = 13.568 Å and c = 10.673 Å (Bae et al., Inorganic Chemistry, 2014; COD 4341254). The relaxed volume is 0.4% larger. In the measured cell, the relaxed fractional coordinates put every atom within 0.11 Å of its measured place."], "notes_on_the_results": {"notes": ["Relaxed NaIn(TeO₃)₂: space group Pbca, 80 atoms in the primitive cell, 15.02 Å³ per atom, 5.41 g/cm³", "Neighbours: Na has 8 O at 2.42 to 3.08 Å. In has 6 O at 2.12 to 2.22 Å [InO₆ octahedron, angles 76 to 105°]. Te1 and Te2 have 3 O at 1.88 to 1.93 Å [TeO₃ trigonal pyramid]. O1 has 1 Te at 1.93 Å, 2 In at 2.19 and 2.21 Å and 1 Na at 2.72 Å. O2 has 1 Te at 1.88 Å and 2 Na at 2.50 and 3.08 Å. O3 has 1 Te at 1.93 Å, 1 In at 2.12 Å (Te–O–In 115°) and 2 Na at 2.52 and 3.06 Å. O4 and O6 have 1 Te at 1.92 to 1.93 Å, 1 In at 2.16 to 2.22 Å and 1 Na at 2.42 to 2.45 Å. O5 has 1 Te at 1.93 Å, 1 In at 2.15 Å (Te–O–In 132°) and 1 Na at 2.89 Å. The shortest Na–Te distance is 3.30 Å, Na–In 3.40 Å and In–In 3.42 Å.", "Formation energy: −1.437 eV per atom, from bcc Na (space group Im-3m), tetragonal In (space group I4/mmm), trigonal Te (space group P3_121) and O₂ molecules.", "Magnetism: no moments survive from a start with parallel spins.", "Band gap (optB86b-vdW): 2.97 eV, direct, at Γ."]}, "run_times": {"this_calculation": ["The learned potential PET-MAD, first guess at the structure, which DFT may not use (80 atoms): 17 s on 4 vCPUs (AMD EPYC).", "VASP, optB86b-vdW single point, 2 runs (80 atoms): 22 min (8 k-points, spin-polarised, light settings) and 32 min (24 k-points) on 32 vCPUs (AMD EPYC).", "The learned potential PET-OMat, finite-difference Hessian to precondition DFT's relaxation (80 atoms): 29 s on 4 vCPUs (AMD EPYC).", "VASP, optB86b-vdW relaxation (80 atoms, 8 k-points, 6 steps): 59 min on 32 vCPUs (AMD EPYC).", "VASP, optB86b-vdW single point with band energies (80 atoms, 12 k-points, bands at 57 k-points): 2.3 h on 32 vCPUs (Intel Xeon).", "Together these used 132 vCPU-hours."]}}